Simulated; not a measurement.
{"formula": "CdCr2Se4", "space_group": "Fd-3m", "property": "relaxed structure and ground state", "method": {"name": "PBEsol", "program": "dft", "in_general": "The crystal is relaxed with density functional theory in a plane-wave PAW code, using PBEsol, a GGA functional, with spin. DFT starts from a learned potential's guess (PET-MAD or PET-OMat) where that lies near the starting structure, and from the starting structure too where the guess goes far. A few collinear magnetic orders are tried wherever a moment survives, and the relaxation keeps the starting symmetry unless such an order lowers it. All this is at 0 K, for perfectly ordered crystals, without zero-point energy, spin–orbit coupling, a Hubbard U or long-range dispersion forces."}, "values": {"volume_Å3_per_atom": 21.73, "density_g_per_cm3": 5.81, "formation_energy_eV_per_atom": -0.505, "band_gap_eV": 0.16, "least_direct_gap_eV": 0.26, "magnetic_order": "ferromagnetic", "net_spin_moment_μB_per_formula_unit": 6.0, "largest_atomic_spin_moment_μB": 2.8}, "structure": {"origin_choice": 2, "cell": {"a": 10.676}, "sites": [["Cd", "8a", 0.125, 0.125, 0.125], ["Cr", "16d", 0.5, 0.5, 0.5], ["Se", "32e", 0.2654, 0.2654, 0.2654]], "relaxed_in": "PBEsol", "starting_structure": "a measured one from the Crystallography Open Database", "before_relaxation": {"space_group": "Fd-3m", "origin_choice": 2, "cell": {"a": 10.74}, "sites": [["Cd", "8a", 0.125, 0.125, 0.125], ["Cr", "16d", 0.5, 0.5, 0.5], ["Se", "32e", 0.2644, 0.2644, 0.2644]]}}, "measured": ["Measured at an unlisted temperature: a = 10.740 Å (Raccah et al., Journal of Applied Physics, 1966; COD 9012053). The relaxed volume is 1.8% smaller. In the measured cell, the relaxed fractional coordinates put every atom within 0.02 Å of its measured place."], "notes_on_the_results": {"notes": ["Relaxed CdCr₂Se₄: space group Fd-3m, 14 atoms in the primitive cell, 21.73 Å³ per atom, 5.81 g/cm³", "Neighbours: Cd has 4 Se at 2.60 Å [CdSe₄ tetrahedron]. Cr has 6 Se at 2.52 Å [CrSe₆ octahedron, angles 82 to 98°]. Se has 3 Cr at 2.52 Å and 1 Cd at 2.60 Å. The shortest Cr–Cr distance is 3.77 Å.", "Formation energy: −0.505 eV per atom, from hcp Cd (space group P6_3/mmc), bcc Cr (space group Im-3m) and trigonal Se (space group P3_121).", "Magnetism: ferromagnetic, with a net moment of 6.00 μB per formula unit (μ₀M = 0.460 T). The moments within atomic spheres, whose radii are about 0.4 of each atom's shortest bond and so grow with it, are Cr 2.80, Se −0.07 μB.", "This is the lowest state found from six collinear starts. On the structure relaxed from parallel spins, rougher runs with fewer k-points give the states these energies in meV per Cr, by the share of Cr–Cr pairs that are opposed: parallel, 0; 1/4 at 3.77 Å and half at 6.54 Å, +13.6; 1/3 at 3.77 Å and 2/3 at 6.54 Å, +16.6; 2/3 at 3.77 Å and 1/3 at 6.54 Å, +49. With each relaxed and with the full k-points, the best other state lies 13.0 meV per Cr higher. The gap depends on that small lead: on the k-points of the final runs in PBEsol, the opposed order at +13.0 meV per Cr has a gap about 0.6 eV wider than this one's. The list leaves out further states, from +62 up.", "Band gap (PBEsol): 0.16 eV, from the top of the valence bands at a point near k = (0.41, 0.35, 0) in the majority spin to the bottom of the conduction bands at Γ in the other. The least direct gap within one spin is 0.26 eV, at Γ. Here k is in the reciprocal axes of the conventional cell."]}, "run_times": {"this_calculation": ["PBEsol single point, 9 runs: from 10 s (14 atoms, 4×4×4 k-mesh, light settings) to 2.2 min (28 atoms, 32 k-points, spin-polarised, light settings) on 4 vCPUs (Intel Xeon), summing to 8.7 min.", "PBEsol single point (28 atoms, 64 k-points, spin-polarised): 99 s on 16 vCPUs (Intel Xeon).", "PBEsol relaxation (14 atoms, 4×4×4 k-mesh, spin-polarised, 5 steps): 75 s on 4 vCPUs (Intel Xeon).", "PBEsol relaxation (28 atoms, 32 k-points, spin-polarised, 4 steps): 2.4 min on 16 vCPUs (Intel Xeon).", "PBEsol single point with band energies, 3 runs (14 atoms, 128 k-points, spin-polarised): from 70 s to 78 s (both of those: bands at 12 k-points) on 4 vCPUs (Intel Xeon), summing to 3.8 min.", "Together these used 2.0 vCPU-hours."]}}